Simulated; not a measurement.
{"formula": "YAtBr2", "space_group": "C2/m", "property": "electric field gradients and quadrupole couplings", "method": {"name": "r²SCAN+rVV10", "program": "dft", "known_error": "In our tests on 74 crystals, 83 quadrupole couplings of various elements lay typically 10% from the measured ones, and within 25% four times in five, though small ones can be far off."}, "notes": ["The gradients are for atoms at rest. Vzz is the tensor's principal value of largest size. A coupling is the size of eQVzz/h, for the isotope's tabulated quadrupole moment Q (Stone, IAEA, INDC(NDS)-0833, 2021).", "Spin–orbit coupling is left out, which can move the gradients at and beside At. In our tests it moved some heavy elements' by next to nothing, and Bi's in Bi₂Se₃ by over half.", "We haven't compared a gradient at At with measurement, so the known error doesn't cover it.", "The remaining notes are on the crystal's structure and ground state.", "Nearly all the compounds of At from which the hull is built are copies of like elements' compounds, so a missing competing phase is likelier than usual.", "Spin–orbit coupling, left out unless a result names it, is strong in At. In our r²SCAN tests it raised four astatides' formation energies by 0.2 eV per At atom, lowered KAtF₄'s by as much, and narrowed the astatides' gaps by up to 0.9 eV.", "The gap of a halide in r²SCAN+rVV10 is typically 25 to 35% too narrow, by our tests.", "With spin–orbit coupling a gap in r²SCAN+rVV10 is usually too narrow, so it needn't be nearer the real one than the gap without."], "values": {"sites": {"Y": {"Vzz_1e21_V_per_m2": -1.42, "asymmetry": 0.27}, "At": {"Vzz_1e21_V_per_m2": -35.6, "asymmetry": 0.19}, "Br": {"Vzz_1e21_V_per_m2": -9.57, "asymmetry": 0.26, "Vzz_axis": "at 89° to its shortest bond (to Y)", "isotope": "79Br", "quadrupole_coupling_size_MHz": 71.5, "highest_NQR_line_MHz": 36.1}}}, "structure": {"cell": {"a": 7.04, "b": 13.097, "c": 6.859, "beta": 103.57}, "sites": [["Y", "4g", 0, 0.1683, 0], ["At", "4i", 0.2311, 0, 0.2778], ["Br", "8j", 0.2702, 0.1828, 0.7612]], "relaxed_in": "r²SCAN+rVV10", "starting_structure": "a guess, made by putting other elements into another crystal's structure, with its cell estimated from like compounds, by learned potentials and a fit to DFT's volumes"}, "ground_state": {"method": "r²SCAN+rVV10", "program": "dft", "energy_above_hull_meV_per_atom": 5, "magnetic_order": "none"}, "notes_on_the_results": {"notes": ["By Löwdin's projections, Br's p orbital along the axis of Vzz holds 1.86 electrons, and the two across it 1.77 each on average. These counts move charge from anions to cations, so they compare only between sites with like neighbours, and to about 0.03 electron. In our tests an imbalance of under 0.2 electron followed the gradient poorly."]}, "run_times": {"this_property": ["r²SCAN+rVV10 single point with electric field gradients (8 atoms, 135 k-points): 32 s on 4 vCPUs (Intel Xeon).", "r²SCAN+rVV10 single point (8 atoms, 135 k-points): 51 s on 4 vCPUs (Intel Xeon).", "Together these used 5.5 vCPU-minutes."]}}